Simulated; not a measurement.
{"material": "PbZr₀.₂₅Sn₀.₇₅O₃/LaScO₃ on SrSnO₃(001)", "family": "junctions of perovskite oxides", "design": {"substrate": "SrSnO3", "face": "001", "first": "PbZr0.25Sn0.75O3", "second": "LaScO3"}, "junction": "PbZr₀.₂₅Sn₀.₇₅O₃/LaScO₃ on SrSnO₃(001)", "structure": "perovskite", "substrate": "SrSnO₃", "face": "(001)", "method": {"program": "dft", "version": "0.2.0 for most permittivities and relaxations of superlattices", "settings": "PAW at 520 eV. Each layer is relaxed in r²SCAN as a strained bulk crystal. Its band edges are those of a dielectric-dependent hybrid, which is PBE0 with its share of exact exchange set once to the inverse of the layer's electronic permittivity in r²SCAN. r²SCAN adds the shifts from a finer k-mesh and from spin–orbit coupling. The potentials at the atoms of an r²SCAN superlattice line up the two layers, whose middles are held while the interfaces relax, and the barriers are the mean of its two interfaces'."}, "check_against_measurements": {"summary": "The barrier for holes was compared with five measured junctions (Schafranek et al., 2011; Treske et al., 2015; Baniecki et al., 2017; Kim et al., 2019; Hoffmann et al., 2026), which are too few for a verdict. Two of the five are photoemission values that their authors think 0.3 and 0.4 eV too small, and two more junctions were left out since laboratories disagree. Its mean error was 0.58 eV in a value, more than the measured values' mean size of 0.34 eV, and 0.43 eV in a change between two junctions, which beats predicting no change (0.73 eV) only through one of the five. Two barriers calculated as 1.1 eV were measured as 0.16 and 0.30 eV, and one calculated as −0.54 eV as 0.15 eV. HSE06, which hadn't been chosen beforehand, did better on the same five, with 0.37 eV in a value and 0.16 eV in a change. The barrier for electrons did worse than predicting no change, with a mean error of 1.2 eV on six junctions, whose values were derived from valence offsets and gaps, or from tunnelling fits that their authors call underestimates (Kim et al., 2017 and 2019; Cho et al., 2021). Alloys and the gaps are unchecked.", "properties": {"barrier for holes": {"bar": "missed, with too few cases, an error in a change of 0.43 eV, against a bar of 0.35 and 0.73 for predicting no change, and an error in a value of 0.58 eV, against a bar of 0.17", "least_change_taken_as_resolved": "0.75 eV"}}, "failed": {"barrier for electrons": "an error in a change of 0.83 eV, against a bar of 0.13 and 0.27 for predicting no change"}}, "warnings": "An alloy is one small ordered cell, the interfaces are undoped, and the atoms don't vibrate. Whether a layer could be grown, or would relax its strain, separate or take another structure, is untested. Each bulk layer keeps a centre of inversion, so a ferroelectric is calculated unpolarised. The superlattice's free planes can polarise. In five junctions with a titanate, barring their moves in the plane changed the r²SCAN line-up by up to 0.05 eV. Relaxed in the DFT code's r²SCAN, eleven alloys' lattice constants lay from 0.1% below to 0.8% above the interpolated ones, so an alloy's strains can be out by that much. Two B cations in equal amounts are in rock-salt order, whose gap may be far from a random alloy's. The layers share an AO plane at one interface and a BO₂ plane at the other, and the barriers are the mean of the two. Those planes leave no charge even where the cations' valences differ, so any electron gas is left out.", "definitions": "The barrier for electrons is the second layer's conduction edge less the first's, and that for holes is the first's valence edge less the second's. Of the four methods, the last is the result, and the only one that the check against measurements speaks of. The substrate only sets the lattice in the plane. Strain is positive under tension, against a lattice that in an alloy is interpolated linearly between calculated ones.", "barriers_from_the_first_layer_into_the_second_eV": {"r²SCAN": {"electrons": 1.391, "holes": 0.096}, "HSE06": {"electrons": 1.921, "holes": 0.292}, "dielectric-dependent hybrid": {"electrons": 1.979, "holes": 0.456}, "that hybrid with spin–orbit coupling": {"electrons": 2.323, "holes": 0.436}}, "calculated_alignment": "straddling (type I)", "layers": [{"material": "PbZr₀.₂₅Sn₀.₇₅O₃", "is_an_ordered_model_of_an_alloy": true, "strains_along_the_cell_vectors_in_the_plane_percent": [-1.0, -1.0], "principal_strains_in_the_plane_percent": [-1.0, -1.0], "strain_along_the_growth_percent": 1.31, "mean_bonds_A": {"Zr–O": 2.087, "Sn–O": 2.064}, "mean_B_O_B_angles_degrees": {"in the plane": 158.9, "across the plane": 164.0}, "electronic_permittivity_r2scan": 5.61, "share_of_exact_exchange": 0.178, "orbitals_of_the_edges_r2scan": {"valence": {"O 2s": 0.006, "O 2p": 0.713, "Sn 5p": 0.01, "Pb 6s": 0.262, "Pb 6p": 0.009}, "conduction": {"O 2s": 0.138, "O 2p": 0.063, "Zr 4d": 0.016, "Pb 6p": 0.777}}, "gap_eV": {"r²SCAN": 2.955, "HSE06": 3.566, "dielectric-dependent hybrid": 3.741, "that hybrid with spin–orbit coupling": 3.414}, "structure_before_relaxing_A": {"symbols": ["O", "O", "O", "O", "O", "O", "O", "O", "O", "O", "O", "O", "Zr", "Sn", "Sn", "Sn", "Pb", "Pb", "Pb", "Pb"], "cell": [[5.723, 0.0, 0.0], [0.0, 5.723, 0.0], [0.0, 0.0, 8.22461]], "positions": [[1.287675, 1.573825, -0.20563], [4.149175, 1.287675, 0.20563], [1.573825, 4.435325, -0.20563], [4.435325, 4.149175, 0.20563], [0.28613, 0.0, 2.056152], [2.57537, 2.8615, 2.056152], [1.573825, 1.287675, 4.317934], [4.435325, 1.573825, 3.906675], [1.287675, 4.149175, 4.317934], [4.149175, 4.435325, 3.906675], [-0.28613, 0.0, 6.168457], [3.14763, 2.8615, 6.168457], [0.0, 0.0, 0.0], [2.8615, 2.8615, 0.0], [0.0, 0.0, 4.112305], [2.8615, 2.8615, 4.112305], [2.8615, 0.0, 2.056152], [0.0, 2.8615, 2.056152], [2.8615, 0.0, 6.168457], [0.0, 2.8615, 6.168457]]}, "structure_after_relaxing_A": {"symbols": ["O", "O", "O", "O", "O", "O", "O", "O", "O", "O", "O", "O", "Zr", "Sn", "Sn", "Sn", "Pb", "Pb", "Pb", "Pb"], "cell": [[5.723, 0.0, 0.0], [0.0, 5.723, 0.0], [0.044718, -0.040976, 8.281766]], "positions": [[1.276947, 1.613391, 8.079717], [4.044837, 1.211851, -0.001475], [1.722881, 4.470172, 8.283241], [4.490771, 4.068633, 0.202049], [0.200067, 0.170561, 2.100819], [2.646253, 2.624956, 2.088037], [1.711772, 1.156401, 4.359406], [4.59318, 1.692332, 4.139335], [1.174538, 3.989692, 4.14243], [4.055946, 4.525623, 3.922359], [5.567651, -0.211537, 6.180946], [3.121466, 3.057068, 6.193728], [-0.0, 0.0, 0.0], [2.8615, 2.8615, 0.0], [0.022359, -0.020488, 4.140883], [2.883859, 2.841012, 4.140883], [2.819526, 0.05882, 2.048002], [0.073929, 2.812068, 2.122083], [2.948192, -0.099796, 6.233763], [-0.029211, 2.869956, 6.159683]]}}, {"material": "LaScO₃", "is_an_ordered_model_of_an_alloy": false, "strains_along_the_cell_vectors_in_the_plane_percent": [-0.17, -0.17], "principal_strains_in_the_plane_percent": [-0.17, -0.17], "strain_along_the_growth_percent": 0.03, "mean_bonds_A": {"Sc–O": 2.102}, "mean_B_O_B_angles_degrees": {"in the plane": 149.2, "across the plane": 147.8}, "electronic_permittivity_r2scan": 4.64, "share_of_exact_exchange": 0.216, "orbitals_of_the_edges_r2scan": {"valence": {"O 2p": 0.96, "La 5p": 0.011, "La 5d": 0.019, "La 4f": 0.006}, "conduction": {"O 2p": 0.022, "Sc 3d": 0.63, "La 5d": 0.1, "La 4f": 0.247}}, "gap_eV": {"r²SCAN": 4.442, "HSE06": 5.779, "dielectric-dependent hybrid": 6.176, "that hybrid with spin–orbit coupling": 6.173}, "structure_before_relaxing_A": {"symbols": ["O", "O", "O", "O", "O", "O", "O", "O", "O", "O", "O", "O", "Sc", "Sc", "Sc", "Sc", "La", "La", "La", "La"], "cell": [[5.723, 0.0, 0.0], [0.0, 5.723, 0.0], [0.0, 0.0, 8.115496]], "positions": [[1.287675, 1.573825, -0.202905], [4.149175, 1.287675, 0.202905], [1.573825, 4.435325, -0.202905], [4.435325, 4.149175, 0.202905], [0.286126, 0.0, 2.028874], [2.575374, 2.8615, 2.028874], [1.287675, 1.573825, 4.260653], [4.149175, 1.287675, 3.854844], [1.573825, 4.435325, 4.260653], [4.435325, 4.149175, 3.854844], [-0.286126, 0.0, 6.086622], [3.147626, 2.8615, 6.086622], [0.0, 0.0, 0.0], [2.8615, 2.8615, 0.0], [0.0, 0.0, 4.057748], [2.8615, 2.8615, 4.057748], [2.8615, 0.0, 2.028874], [0.0, 2.8615, 2.028874], [2.8615, 0.0, 6.086622], [0.0, 2.8615, 6.086622]]}, "structure_after_relaxing_A": {"symbols": ["O", "O", "O", "O", "O", "O", "O", "O", "O", "O", "O", "O", "Sc", "Sc", "Sc", "Sc", "La", "La", "La", "La"], "cell": [[5.723, 0.0, 0.0], [0.0, 5.723, 0.0], [0.0, 0.0, 8.109159]], "positions": [[1.178009, 1.689717, 7.68645], [4.039509, 1.171783, 0.422709], [1.683491, 4.551217, 7.68645], [4.544991, 4.033283, 0.422709], [0.559468, 0.171918, 2.02729], [2.302032, 3.033418, 2.02729], [1.178009, 1.689717, 4.477288], [4.039509, 1.171783, 3.631871], [1.683491, 4.551217, 4.477288], [4.544991, 4.033283, 3.631871], [5.163532, -0.171918, 6.081869], [3.420968, 2.689582, 6.081869], [0.0, 0.0, 0.0], [2.8615, 2.8615, 0.0], [-0.0, -0.0, 4.054579], [2.8615, 2.8615, 4.054579], [2.916551, -0.227477, 2.02729], [-0.055051, 2.634023, 2.02729], [2.806449, 0.227477, 6.081869], [0.055051, 3.088977, 6.081869]]}}], "superlattice": {"thicknesses_A": {"LaScO₃": 22.3, "PbZr₀.₂₅Sn₀.₇₅O₃": 26.9}, "atoms_held": [1, 3, 6, 8, 11, 14, 17, 20, 23, 26, 29, 31, 34, 36, 39, 42, 45, 48, 51, 53, 56, 59, 63, 66, 70, 73, 76, 79, 82, 85, 89, 92, 95, 98, 102, 105, 108, 111, 115, 118], "structure_before_relaxing_A": {"symbols": ["O", "O", "O", "O", "O", "O", "O", "O", "O", "O", "O", "O", "O", "O", "O", "O", "O", "O", "O", "O", "O", "O", "O", "O", "O", "O", "O", "O", "O", "O", "O", "O", "O", "Sc", "Sc", "Sc", "Sc", "Sc", "Sc", "Sc", "Sc", "Sc", "Sc", "Sc", "La", "La", "La", "La", "La", "La", "La", "La", "La", "La", "La", "O", "O", "O", "O", "O", "O", "O", "O", "O", "O", "O", "O", "O", "O", "O", "O", "O", "O", "O", "O", "O", "O", "O", "O", "O", "O", "O", "O", "O", "O", "O", "O", "O", "O", "O", "O", "O", "O", "O", "Zr", "Zr", "Zr", "Sn", "Sn", "Sn", "Sn", "Sn", "Sn", "Sn", "Sn", "Sn", "Sn", "Pb", "Pb", "Pb", "Pb", "Pb", "Pb", "Pb", "Pb", "Pb", "Pb", "Pb", "Pb", "Pb"], "cell": [[5.723, 0.0, 0.0], [0.0, 5.723, 0.0], [0.145334, -0.133172, 49.215927]], "positions": [[1.323342, 1.556545, 48.793218], [1.178009, 1.689717, 7.68645], [1.178009, 1.689717, 15.795609], [4.039509, 1.171783, 8.531868], [4.039509, 1.171783, 16.641027], [1.828825, 4.418045, 48.793218], [1.683491, 4.551217, 7.68645], [1.683491, 4.551217, 15.795609], [4.544991, 4.033283, 8.531868], [4.544991, 4.033283, 16.641027], [0.559468, 0.171918, 2.02729], [0.559468, 0.171918, 10.136449], [0.559468, 0.171918, 18.245608], [2.302032, 3.033418, 2.02729], [2.302032, 3.033418, 10.136449], [2.302032, 3.033418, 18.245608], [1.178009, 1.689717, 4.477288], [1.178009, 1.689717, 12.586447], [1.178009, 1.689717, 20.695606], [4.039509, 1.171783, 3.631871], [4.039509, 1.171783, 11.74103], [4.039509, 1.171783, 19.850189], [1.683491, 4.551217, 4.477288], [1.683491, 4.551217, 12.586447], [1.683491, 4.551217, 20.695606], [4.544991, 4.033283, 3.631871], [4.544991, 4.033283, 11.74103], [4.544991, 4.033283, 19.850189], [5.163532, 5.551082, 6.081869], [5.163532, 5.551082, 14.191028], [3.420968, 2.689582, 6.081869], [3.420968, 2.689582, 14.191028], [3.420968, 2.689582, 22.300187], [0.0, 0.0, 0.0], [5.723, 0.0, 8.109159], [5.723, 0.0, 16.218318], [2.8615, 2.8615, 8.109159], [2.8615, 2.8615, 16.218318], [5.723, 0.0, 4.054579], [5.723, 0.0, 12.163738], [5.723, 0.0, 20.272897], [2.8615, 2.8615, 4.054579], [2.8615, 2.8615, 12.163738], [2.8615, 2.8615, 20.272897], [2.916551, 5.495523, 2.02729], [2.916551, 5.495523, 10.136449], [2.916551, 5.495523, 18.245608], [5.667949, 2.634023, 2.02729], [5.667949, 2.634023, 10.136449], [5.667949, 2.634023, 18.245608], [2.806449, 0.227477, 6.081869], [2.806449, 0.227477, 14.191028], [0.055051, 3.088977, 6.081869], [0.055051, 3.088977, 14.191028], [5.778051, 3.088977, 22.300187], [1.243408, 1.644123, 24.16858], [1.288126, 1.603147, 32.450346], [1.332844, 1.562171, 40.732112], [4.056016, 1.201607, 24.369154], [4.100734, 1.160631, 32.65092], [4.145452, 1.119655, 40.932686], [4.19017, 1.078679, 49.214452], [1.689342, 4.500904, 24.372104], [1.73406, 4.459928, 32.65387], [1.778778, 4.418952, 40.935636], [4.50195, 4.058389, 24.572678], [4.546668, 4.017413, 32.854444], [4.591386, 3.976437, 41.13621], [4.490771, 4.068633, 0.202049], [0.211246, 0.160317, 26.471448], [0.255964, 0.119341, 34.753214], [0.300682, 0.078365, 43.03498], [2.657432, 2.614712, 26.458666], [2.70215, 2.573736, 34.740432], [2.746868, 2.53276, 43.022198], [1.722951, 1.146157, 28.730035], [1.767669, 1.105181, 37.011801], [1.812387, 1.064205, 45.293567], [4.604359, 1.682088, 28.509964], [4.649077, 1.641112, 36.79173], [4.693795, 1.600136, 45.073496], [1.185717, 3.979448, 28.513059], [1.230435, 3.938472, 36.794825], [1.275153, 3.897496, 45.076591], [4.067125, 4.515379, 28.292988], [4.111843, 4.474403, 36.574754], [4.156561, 4.433427, 44.85652], [5.534112, 5.542195, 22.269809], [5.57883, 5.501219, 30.551575], [5.623548, 5.460243, 38.833341], [5.668266, 5.419267, 47.115107], [3.132645, 3.046824, 30.564357], [3.177363, 3.005848, 38.846123], [3.222081, 2.964872, 47.127889], [5.734179, -0.010244, 24.370629], [5.778897, -0.05122, 32.652395], [5.823615, -0.092196, 40.934161], [2.872679, 2.851256, 24.370629], [2.917397, 2.81028, 32.652395], [2.962115, 2.769304, 40.934161], [2.8615, 2.8615, 0.0], [5.756538, -0.030732, 28.511512], [5.801256, -0.071708, 36.793278], [5.845974, -0.112684, 45.075044], [2.895038, 2.830768, 28.511512], [2.939756, 2.789792, 36.793278], [2.984474, 2.748816, 45.075044], [2.830705, 0.048576, 26.418631], [2.875423, 0.0076, 34.700397], [2.920141, -0.033376, 42.982163], [0.085108, 2.801824, 26.492712], [0.129826, 2.760848, 34.774478], [0.174544, 2.719872, 43.056244], [2.914653, 5.653936, 22.322626], [2.959371, 5.61296, 30.604392], [3.004089, 5.571984, 38.886158], [3.048807, 5.531008, 47.167924], [5.704968, 2.859712, 30.530312], [5.749686, 2.818736, 38.812078], [5.794404, 2.77776, 47.093844]]}, "structure_after_relaxing_A": {"symbols": ["O", "O", "O", "O", "O", "O", "O", "O", "O", "O", "O", "O", "O", "O", "O", "O", "O", "O", "O", "O", "O", "O", "O", "O", "O", "O", "O", "O", "O", "O", "O", "O", "O", "Sc", "Sc", "Sc", "Sc", "Sc", "Sc", "Sc", "Sc", "Sc", "Sc", "Sc", "La", "La", "La", "La", "La", "La", "La", "La", "La", "La", "La", "O", "O", "O", "O", "O", "O", "O", "O", "O", "O", "O", "O", "O", "O", "O", "O", "O", "O", "O", "O", "O", "O", "O", "O", "O", "O", "O", "O", "O", "O", "O", "O", "O", "O", "O", "O", "O", "O", "O", "Zr", "Zr", "Zr", "Sn", "Sn", "Sn", "Sn", "Sn", "Sn", "Sn", "Sn", "Sn", "Sn", "Pb", "Pb", "Pb", "Pb", "Pb", "Pb", "Pb", "Pb", "Pb", "Pb", "Pb", "Pb", "Pb"], "cell": [[5.723, 0.0, 0.0], [0.0, 5.723, 0.0], [0.145334, -0.133172, 49.215927]], "positions": [[1.316237, 1.577041, 49.01439], [1.178009, 1.689717, 7.68645], [1.178839, 1.690515, 15.790444], [4.039509, 1.171783, 8.531868], [4.036441, 1.166102, 16.635605], [1.864042, 4.429374, 49.048271], [1.683491, 4.551217, 7.68645], [1.684373, 4.550478, 15.797668], [4.544991, 4.033283, 8.531868], [4.545084, 4.036371, 16.646035], [0.487756, 0.153091, 2.02962], [0.559468, 0.171918, 10.136449], [0.555206, 0.172513, 18.237625], [2.350699, 2.977367, 2.031339], [2.302032, 3.033418, 10.136449], [2.32634, 3.023873, 18.241653], [1.166968, 1.695911, 4.460457], [1.178009, 1.689717, 12.586447], [1.083871, 1.775873, 20.60242], [4.025144, 1.163092, 3.643894], [4.039509, 1.171783, 11.74103], [4.042415, 1.182249, 19.842553], [1.694012, 4.560443, 4.443966], [1.683491, 4.551217, 12.586447], [1.658952, 4.52978, 20.593274], [4.551496, 4.017705, 3.648649], [4.544991, 4.033283, 11.74103], [4.547154, 4.033127, 19.906914], [5.162742, 5.546034, 6.083447], [5.163532, 5.551082, 14.191028], [3.417193, 2.686396, 6.08311], [3.420968, 2.689582, 14.191028], [3.352689, 2.896316, 22.340769], [0.030773, -0.043246, -0.036397], [5.723, 0.0, 8.109159], [5.720638, 0.003868, 16.216202], [2.8615, 2.8615, 8.109159], [2.866769, 2.857142, 16.218432], [5.705347, -0.004826, 4.052496], [5.723, 0.0, 12.163738], [5.736394, 0.013417, 20.252583], [2.872332, 2.861089, 4.067223], [2.8615, 2.8615, 12.163738], [2.846113, 2.828366, 20.272031], [2.873207, 5.521424, 2.021206], [2.916551, 5.495523, 10.136449], [2.914371, 5.481945, 18.245964], [5.666125, 2.626965, 2.019522], [5.667949, 2.634023, 10.136449], [5.678367, 2.644994, 18.260921], [2.803748, 0.225096, 6.079152], [2.806449, 0.227477, 14.191028], [0.053392, 3.086733, 6.079887], [0.055051, 3.088977, 14.191028], [5.767829, 3.086149, 22.247729], [1.222243, 1.704395, 24.044139], [1.288126, 1.603147, 32.450346], [1.334061, 1.567013, 40.731134], [4.103195, 1.270624, 24.623064], [4.100734, 1.160631, 32.65092], [4.154352, 1.128632, 40.958847], [4.218747, 1.132825, 49.608292], [1.603904, 4.444086, 24.084719], [1.73406, 4.459928, 32.65387], [1.793993, 4.434716, 40.908642], [4.509246, 4.091296, 24.63378], [4.546668, 4.017413, 32.854444], [4.593881, 3.980826, 41.133729], [4.443793, 4.093144, 0.428909], [0.323247, -0.010385, 26.480956], [0.255964, 0.119341, 34.753214], [0.341501, 0.042896, 43.037317], [2.559769, 2.760757, 26.449267], [2.70215, 2.573736, 34.740432], [2.714345, 2.573548, 43.02007], [1.738758, 1.140123, 28.712263], [1.767669, 1.105181, 37.011801], [1.762632, 1.12738, 45.328188], [4.56761, 1.654063, 28.42784], [4.649077, 1.641112, 36.79173], [4.678774, 1.592298, 44.930356], [1.182422, 3.984121, 28.631055], [1.230435, 3.938472, 36.794825], [1.328495, 3.950285, 45.15999], [4.0845, 4.503261, 28.279927], [4.111843, 4.474403, 36.574754], [4.15183, 4.438488, 44.868434], [5.366827, 5.569377, 22.342073], [5.550442, 5.535991, 30.552876], [5.623548, 5.460243, 38.833341], [5.547843, 5.692755, 47.110739], [3.157311, 3.022321, 30.562531], [3.177363, 3.005848, 38.846123], [3.311652, 2.859048, 47.141869], [5.709709, 0.053684, 24.377428], [5.778897, -0.05122, 32.652395], [5.829291, -0.09292, 40.939249], [2.894203, 2.880171, 24.360916], [2.917397, 2.81028, 32.652395], [2.962135, 2.774366, 40.936388], [2.829953, 2.849857, -0.017147], [5.76858, -0.019709, 28.513362], [5.801256, -0.071708, 36.793278], [5.834891, -0.123871, 45.084449], [2.878018, 2.842499, 28.505913], [2.939756, 2.789792, 36.793278], [3.003118, 2.749885, 45.075259], [2.859063, 0.06551, 26.486465], [2.875423, 0.0076, 34.700397], [2.925631, -0.033591, 42.978401], [0.040337, 2.930452, 26.484479], [0.129826, 2.760848, 34.774478], [0.183787, 2.716852, 43.054292], [2.83844, 5.770331, 22.214942], [2.960641, 5.62017, 30.613665], [3.004089, 5.571984, 38.886158], [3.03621, 5.488481, 47.126659], [5.692481, 2.860889, 30.542181], [5.749686, 2.818736, 38.812078], [5.871935, 2.555123, 47.082824]]}}, "run_times": ["r²SCAN relaxation of a strained layer in the DFT code, 4 runs (20 atoms): 24 to 226 s each on 16 vCPUs (AMD EPYC, Intel Xeon).", "r²SCAN bands and permittivity of a strained layer in the DFT code, 2 runs (20 atoms): 106 to 155 s each on 16 vCPUs (AMD EPYC, Intel Xeon).", "r²SCAN, HSE06, dielectric-dependent hybrid and spin–orbit levels of a strained layer in the DFT code, 2 runs (20 atoms): 217 to 295 s each on 16 vCPUs (Intel Xeon).", "r²SCAN relaxation of the superlattice (120 atoms): 329 s on 16 vCPUs (Intel Xeon)."]}